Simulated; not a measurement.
{"material": "amorphous Ca₀.₉Zn₀.₁O₁ on Si", "family": "amorphous insulators on silicon, germanium and other cubic channels", "design": {"channel": "Si", "host": "Ca", "guest": "Zn", "share": 0.1, "nitrogen": 0}, "what": "one periodic stack of amorphous Ca₀.₉Zn₀.₁O₁ and Si(001), with two interfaces", "formula": "Ca57Zn6O79Si88", "method": "A stack is periodic, with two abrupt interfaces on Si(001), and has no native oxide, interlayer, hydrogen or fixed charge. The insulator has just enough extra anions to take the electrons of the faces' cut bonds. The insulator was melted and quenched between the faces by the learned potential PET-MAD, with every mass set to 25 u, under restraints that keep the channel whole, its back bonds free of anions, the anions apart and the film unpolarised. Then r²SCAN relaxed it for up to about eight steps at one k-point, with the channel's inner planes held, and lined up the two sides by the potentials at their atoms. The insulator's edges are medians over 6 cells of the glass alone, which PET-MAD quenched and r²SCAN relaxed. They are from PBE0 with 1/ε∞ of exact exchange, in one snapshot of PET-MAD's zero-point and 300 K vibrations. The channel's edges are HSE06's at r²SCAN's lattice, with the valence edge raised as spin–orbit coupling raises r²SCAN's. The code is our DFT code, but for the channel's lattice and spin–orbit shift and the glass's ε∞, which are VASP's.", "check_against_measurements": {"summary": "This method failed its check, against internal photoemission from one group on 12 channels and photoemission from seven groups on silicon. Between channels, a change in the insulator's conduction edge over the channel's valence edge was 0.68 eV off (root mean square), where 0.5 was allowed and predicting no change gives 0.70. A change of insulator was 0.69 eV off for electrons, against 0.64, and 0.87 for holes, against 0.92. Without silica, both were about twice as far off as predicting no change. Against internal photoemission, the conduction edges of insulators other than silica lay 0.5 eV too low on silicon, on average, and 0.5 eV too high on germanium. Barriers for holes were 0.7 eV too high on average, and Al₂O₃'s and HfO₂'s on silicon 0.9 to 2.3 eV too high. Nine of the alloy channels weren't compared, SiGe among them. The channel's gap, which the barrier for electrons subtracts, is unchecked, as are the density, the permittivity and the bonds.", "properties": {}}, "caveats": ["The potential feels no long-range field, and it sets where the ions near the interface end up, and so the interface's dipole. Melting eight pairs again in r²SCAN moved their mean barriers by up to 0.7 eV, and the standard errors leave that out.", "A stack has a gap if r²SCAN gives it over 0.3 eV at its one k-point. The others are averaged in, and the mean is unsound if they are the majority.", "By our own rule, a cell is partly crystallised if its cations' strongest Bragg peak is over half a perfect crystal's. Glassy ones have 0.15 to 0.4 of it, and some lie between.", "The hybrid's gaps of these glasses can miss those of real films by about 2 eV either way. Silica's is 9.9 eV against a measured 8.9 (Afanas'ev and Stesmans, 2000)."], "this_stack": {"electron_barrier_ev": 1.511, "hole_barrier_ev": 2.169, "r2scan_gap_at_one_k_point_ev": 1.204}, "mean_of_all_stacks": {"electron_barrier_ev": 0.999, "hole_barrier_ev": 2.68, "percent_with_a_gap": 100.0}, "partly_crystallised": false, "strongest_bragg_peak_of_the_cations": 0.235, "mean_atom_of_the_channel_faces": {"bonds_to_insulator_anions": 2.0, "bonds_to_insulator_cations": 0.0, "bonds_along_the_face": 0.0, "share_with_under_four_bonds": 0.0}, "largest_force_left_ev_angstrom": 0.081, "quench_ps": 14.1, "structure_from_learned_potential": {"lattice_angstrom": [[10.88, 0.0, 0.0], [0.0, 10.88, 0.0], [0.0, 0.0, 35.227]], "sites_fractional": [["Si", 0.0262, 0.0294, 0.3864], ["Si", 0.2299, 0.2365, 0.3839], ["Si", 0.986, 0.4833, 0.3849], ["Si", 0.2823, 0.7811, 0.3864], ["Si", 0.488, 0.9873, 0.3853], ["Si", 0.7791, 0.2776, 0.3902], ["Si", 0.5216, 0.5263, 0.3864], ["Si", 0.7353, 0.7339, 0.3884], ["Si", 0.123, 0.3758, 0.3457], ["Si", 0.3761, 0.1271, 0.3473], ["Si", 0.1323, 0.883, 0.3484], ["Si", 0.3786, 0.6308, 0.3478], ["Si", 0.6297, 0.3773, 0.3502], ["Si", 0.8794, 0.1332, 0.3491], ["Si", 0.6307, 0.8771, 0.3485], ["Si", 0.8759, 0.6274, 0.3482], ["Si", 0.9998, 0.2513, 0.3077], ["Si", 0.2533, 0.0031, 0.308], ["Si", 0.0034, 0.754, 0.3102], ["Si", 0.2524, 0.503, 0.3094], ["Si", 0.5035, 0.2536, 0.31], ["Si", 0.7544, 0.0042, 0.3103], ["Si", 0.5045, 0.7534, 0.3088], ["Si", 0.7511, 0.5019, 0.3093], ["Si", 0.125, 0.125, 0.2702], ["Si", 0.375, 0.375, 0.2702], ["Si", 0.125, 0.625, 0.2702], ["Si", 0.375, 0.875, 0.2702], ["Si", 0.625, 0.125, 0.2702], ["Si", 0.875, 0.375, 0.2702], ["Si", 0.625, 0.625, 0.2702], ["Si", 0.875, 0.875, 0.2702], ["Si", 0.0, 0.0, 0.2316], ["Si", 0.25, 0.25, 0.2316], ["Si", 0.0, 0.5, 0.2316], ["Si", 0.25, 0.75, 0.2316], ["Si", 0.5, 0.0, 0.2316], ["Si", 0.75, 0.25, 0.2316], ["Si", 0.5, 0.5, 0.2316], ["Si", 0.75, 0.75, 0.2316], ["Si", 0.125, 0.375, 0.193], ["Si", 0.375, 0.125, 0.193], ["Si", 0.125, 0.875, 0.193], ["Si", 0.375, 0.625, 0.193], ["Si", 0.625, 0.375, 0.193], ["Si", 0.875, 0.125, 0.193], ["Si", 0.625, 0.875, 0.193], ["Si", 0.875, 0.625, 0.193], ["Si", 0.0, 0.25, 0.1544], ["Si", 0.25, 0.0, 0.1544], ["Si", 0.0, 0.75, 0.1544], ["Si", 0.25, 0.5, 0.1544], ["Si", 0.5, 0.25, 0.1544], ["Si", 0.75, 0.0, 0.1544], ["Si", 0.5, 0.75, 0.1544], ["Si", 0.75, 0.5, 0.1544], ["Si", 0.125, 0.125, 0.1158], ["Si", 0.375, 0.375, 0.1158], ["Si", 0.125, 0.625, 0.1158], ["Si", 0.375, 0.875, 0.1158], ["Si", 0.625, 0.125, 0.1158], ["Si", 0.875, 0.375, 0.1158], ["Si", 0.625, 0.625, 0.1158], ["Si", 0.875, 0.875, 0.1158], ["Si", 0.0017, 0.9985, 0.0755], ["Si", 0.2511, 0.2494, 0.0755], ["Si", 0.0004, 0.5021, 0.0773], ["Si", 0.2513, 0.7502, 0.0775], ["Si", 0.4988, 0.0016, 0.0775], ["Si", 0.7537, 0.2469, 0.0774], ["Si", 0.5014, 0.4992, 0.0766], ["Si", 0.7524, 0.7497, 0.0753], ["Si", 0.124, 0.379, 0.0383], ["Si", 0.3773, 0.1224, 0.0362], ["Si", 0.1315, 0.8737, 0.0371], ["Si", 0.3796, 0.6303, 0.0386], ["Si", 0.6294, 0.3722, 0.039], ["Si", 0.8807, 0.1278, 0.0367], ["Si", 0.6245, 0.8807, 0.0385], ["Si", 0.8868, 0.6294, 0.0358], ["Si", 0.986, 0.2738, 0.9973], ["Si", 0.2709, 0.9772, 0.9968], ["Si", 0.0392, 0.7349, 0.9938], ["Si", 0.2369, 0.5213, 0.002], ["Si", 0.5263, 0.228, 0.9993], ["Si", 0.7347, 0.0207, 0.9998], ["Si", 0.4832, 0.7756, 0.9992], ["Si", 0.7771, 0.4771, 0.0022], ["O", 0.9413, 0.4961, 0.9027], ["O", 0.9083, 0.257, 0.7013], ["Ca", 0.0806, 0.7786, 0.8108], ["O", 0.1528, 0.0588, 0.5752], ["O", 0.8622, 0.0832, 0.4966], ["O", 0.5455, 0.05, 0.4227], ["Ca", 0.1148, 0.2583, 0.5672], ["Ca", 0.9963, 0.4894, 0.6196], ["Ca", 0.2993, 0.2631, 0.7706], ["O", 0.788, 0.9592, 0.9617], ["O", 0.5176, 0.8072, 0.6769], ["O", 0.3027, 0.9528, 0.6385], ["O", 0.4349, 0.7002, 0.504], ["Ca", 0.0337, 0.6887, 0.5479], ["Ca", 0.7052, 0.8523, 0.6967], ["O", 0.1417, 0.6259, 0.9823], ["Ca", 0.3349, 0.5875, 0.5503], ["Ca", 0.8089, 0.9591, 0.7682], ["O", 0.3696, 0.8693, 0.8707], ["Ca", 0.5455, 0.0911, 0.8095], ["O", 0.664, 0.8076, 0.7623], ["O", 0.9797, 0.4734, 0.5528], ["Ca", 0.3326, 0.6752, 0.8405], ["O", 0.3961, 0.9628, 0.7314], ["O", 0.215, 0.0247, 0.9572], ["Ca", 0.251, 0.5161, 0.4405], ["O", 0.3951, 0.4887, 0.8074], ["O", 0.7377, 0.6954, 0.8966], ["Ca", 0.4678, 0.2358, 0.5471], ["O", 0.2877, 0.3023, 0.4211], ["Ca", 0.2407, 0.7776, 0.4903], ["O", 0.2606, 0.0921, 0.8066], ["O", 0.5495, 0.1986, 0.8599], ["Ca", 0.9619, 0.0417, 0.9299], ["Ca", 0.4338, 0.3799, 0.8633], ["O", 0.0037, 0.7028, 0.6137], ["Ca", 0.7612, 0.2671, 0.8443], ["O", 0.655, 0.9168, 0.496], ["Ca", 0.2635, 0.2445, 0.9464], ["O", 0.046, 0.2271, 0.9579], ["Ca", 0.5774, 0.6395, 0.6436], ["O", 0.9637, 0.2952, 0.8301], ["Ca", 0.7368, 0.0578, 0.5468], ["O", 0.051, 0.5442, 0.4208], ["Ca", 0.5088, 0.1409, 0.7118], ["O", 0.3102, 0.2388, 0.7007], ["Ca", 0.8204, 0.7938, 0.4995], ["O", 0.0674, 0.273, 0.5018], ["O", 0.221, 0.7883, 0.5578], ["Ca", 0.5325, 0.7538, 0.8986], ["Ca", 0.2718, 0.5576, 0.7591], ["O", 0.4321, 0.1969, 0.4863], ["O", 0.1511, 0.3968, 0.7572], ["O", 0.4747, 0.4839, 0.4285], ["O", 0.9611, 0.9656, 0.4217], ["O", 0.9397, 0.6383, 0.8037], ["Ca", 0.8568, 0.2748, 0.491], ["O", 0.1031, 0.9931, 0.8761], ["Ca", 0.9668, 0.7069, 0.6787], ["Ca", 0.1983, 0.5342, 0.9113], ["Ca", 0.4652, 0.9946, 0.4851], ["O", 0.6138, 0.3189, 0.6873], ["Ca", 0.0982, 0.3388, 0.6972], ["O", 0.3728, 0.8696, 0.9845], ["O", 0.1433, 0.6948, 0.8695], ["O", 0.8833, 0.3824, 0.4], ["Ca", 0.526, 0.9599, 0.615], ["O", 0.6289, 0.7827, 0.6018], ["Ca", 0.1951, 0.8512, 0.9119], ["Ca", 0.7649, 0.4754, 0.5584], ["Ca", 0.034, 0.9862, 0.5174], ["O", 0.7598, 0.4367, 0.7647], ["Ca", 0.0117, 0.0979, 0.8262], ["Ca", 0.0116, 0.3115, 0.892], ["Ca", 0.2289, 0.1817, 0.4735], ["Zn", 0.2912, 0.9681, 0.5511], ["O", 0.0154, 0.9468, 0.7815], ["O", 0.4236, 0.5224, 0.6186], ["Ca", 0.4738, 0.7648, 0.7427], ["O", 0.441, 0.5557, 0.7233], ["O", 0.7091, 0.0507, 0.7161], ["Ca", 0.218, 0.9572, 0.7608], ["Zn", 0.7664, 0.5069, 0.9094], ["Ca", 0.7522, 0.235, 0.7447], ["Ca", 0.7593, 0.0128, 0.4458], ["Ca", 0.134, 0.876, 0.6095], ["Ca", 0.0111, 0.7562, 0.4292], ["Ca", 0.5081, 0.2631, 0.4347], ["O", 0.8749, 0.3719, 0.9878], ["O", 0.2292, 0.7259, 0.4255], ["O", 0.2647, 0.757, 0.7806], ["O", 0.6324, 0.4042, 0.8977], ["Ca", 0.5734, 0.7893, 0.5416], ["O", 0.776, 0.4505, 0.6215], ["Ca", 0.8028, 0.4448, 0.6876], ["O", 0.3877, 0.8823, 0.3996], ["O", 0.634, 0.1273, 0.9856], ["O", 0.2981, 0.4553, 0.9658], ["O", 0.0248, 0.7884, 0.4896], ["Ca", 0.2705, 0.1564, 0.6413], ["O", 0.1325, 0.1309, 0.4013], ["O", 0.5102, 0.2369, 0.767], ["Ca", 0.9725, 0.4339, 0.7865], ["O", 0.2319, 0.3419, 0.8933], ["Zn", 0.2705, 0.9973, 0.8504], ["Ca", 0.5832, 0.6318, 0.4678], ["O", 0.7855, 0.7739, 0.4298], ["Zn", 0.1053, 0.4386, 0.5142], ["O", 0.9005, 0.9004, 0.6666], ["O", 0.1986, 0.5711, 0.4998], ["Zn", 0.3233, 0.3851, 0.6047], ["O", 0.2894, 0.3707, 0.5506], ["O", 0.8466, 0.1706, 0.8961], ["O", 0.8933, 0.8832, 0.5536], ["O", 0.7158, 0.5387, 0.9653], ["Ca", 0.6477, 0.2776, 0.6223], ["O", 0.5494, 0.7253, 0.9613], ["Ca", 0.5492, 0.4376, 0.7649], ["Ca", 0.5098, 0.4949, 0.9453], ["O", 0.4792, 0.2769, 0.9584], ["O", 0.6935, 0.2797, 0.5434], ["Ca", 0.7812, 0.6416, 0.7622], ["O", 0.7565, 0.1173, 0.801], ["O", 0.4386, 0.239, 0.615], ["O", 0.4694, 0.9957, 0.5533], ["O", 0.1583, 0.331, 0.6264], ["O", 0.4076, 0.5876, 0.8947], ["Zn", 0.3771, 0.9065, 0.6821], ["Ca", 0.9289, 0.6595, 0.8695], ["Ca", 0.8398, 0.0949, 0.668], ["O", 0.7082, 0.6308, 0.5171], ["O", 0.9985, 0.7949, 0.9536], ["O", 0.774, 0.6566, 0.6964], ["Ca", 0.7743, 0.7469, 0.9558], ["O", 0.7076, 0.0709, 0.6153], ["O", 0.6252, 0.6322, 0.3988], ["Ca", 0.6442, 0.2022, 0.9166], ["Ca", 0.4271, 0.4052, 0.6783], ["Ca", 0.8274, 0.835, 0.6094], ["O", 0.0069, 0.5115, 0.6823], ["O", 0.2491, 0.9875, 0.4952], ["O", 0.7317, 0.2333, 0.4317]]}, "structure_after_r2scan": {"lattice_angstrom": [[10.88, 0.0, 0.0], [0.0, 10.88, 0.0], [0.0, 0.0, 35.227]], "sites_fractional": [["Si", 0.0227, 0.0239, 0.3854], ["Si", 0.2255, 0.2314, 0.3825], ["Si", 0.9793, 0.4773, 0.385], ["Si", 0.2769, 0.777, 0.3853], ["Si", 0.4825, 0.9813, 0.3844], ["Si", 0.7734, 0.272, 0.3888], ["Si", 0.5186, 0.5211, 0.3856], ["Si", 0.7295, 0.7293, 0.3873], ["Si", 0.1193, 0.3735, 0.3455], ["Si", 0.3732, 0.1234, 0.3467], ["Si", 0.1295, 0.8798, 0.3474], ["Si", 0.376, 0.6274, 0.3474], ["Si", 0.6268, 0.3739, 0.3493], ["Si", 0.8765, 0.1293, 0.3485], ["Si", 0.627, 0.8738, 0.3479], ["Si", 0.8727, 0.624, 0.3481], ["Si", 0.9972, 0.2488, 0.3074], ["Si", 0.2508, 0.0004, 0.3074], ["Si", 0.0008, 0.7508, 0.3099], ["Si", 0.2498, 0.5004, 0.3092], ["Si", 0.5007, 0.2506, 0.3095], ["Si", 0.7518, 0.0013, 0.3098], ["Si", 0.502, 0.7504, 0.3084], ["Si", 0.7489, 0.4994, 0.3089], ["Si", 0.125, 0.125, 0.2702], ["Si", 0.375, 0.375, 0.2702], ["Si", 0.125, 0.625, 0.2702], ["Si", 0.375, 0.875, 0.2702], ["Si", 0.625, 0.125, 0.2702], ["Si", 0.875, 0.375, 0.2702], ["Si", 0.625, 0.625, 0.2702], ["Si", 0.875, 0.875, 0.2702], ["Si", 0.0, 0.0, 0.2316], ["Si", 0.25, 0.25, 0.2316], ["Si", 0.0, 0.5, 0.2316], ["Si", 0.25, 0.75, 0.2316], ["Si", 0.5, 0.0, 0.2316], ["Si", 0.75, 0.25, 0.2316], ["Si", 0.5, 0.5, 0.2316], ["Si", 0.75, 0.75, 0.2316], ["Si", 0.125, 0.375, 0.193], ["Si", 0.375, 0.125, 0.193], ["Si", 0.125, 0.875, 0.193], ["Si", 0.375, 0.625, 0.193], ["Si", 0.625, 0.375, 0.193], ["Si", 0.875, 0.125, 0.193], ["Si", 0.625, 0.875, 0.193], ["Si", 0.875, 0.625, 0.193], ["Si", 0.0, 0.25, 0.1544], ["Si", 0.25, 0.0, 0.1544], ["Si", 0.0, 0.75, 0.1544], ["Si", 0.25, 0.5, 0.1544], ["Si", 0.5, 0.25, 0.1544], ["Si", 0.75, 0.0, 0.1544], ["Si", 0.5, 0.75, 0.1544], ["Si", 0.75, 0.5, 0.1544], ["Si", 0.125, 0.125, 0.1158], ["Si", 0.375, 0.375, 0.1158], ["Si", 0.125, 0.625, 0.1158], ["Si", 0.375, 0.875, 0.1158], ["Si", 0.625, 0.125, 0.1158], ["Si", 0.875, 0.375, 0.1158], ["Si", 0.625, 0.625, 0.1158], ["Si", 0.875, 0.875, 0.1158], ["Si", 0.9997, 0.9992, 0.076], ["Si", 0.2494, 0.2498, 0.0764], ["Si", 0.9987, 0.502, 0.0782], ["Si", 0.2502, 0.7506, 0.078], ["Si", 0.4976, 0.0017, 0.0781], ["Si", 0.751, 0.2475, 0.0777], ["Si", 0.5001, 0.4994, 0.077], ["Si", 0.7508, 0.7506, 0.0761], ["Si", 0.1177, 0.3742, 0.0397], ["Si", 0.3725, 0.121, 0.0376], ["Si", 0.1269, 0.8726, 0.0383], ["Si", 0.3762, 0.6279, 0.0394], ["Si", 0.6236, 0.37, 0.0395], ["Si", 0.8739, 0.1245, 0.0375], ["Si", 0.6213, 0.8788, 0.0395], ["Si", 0.8815, 0.6279, 0.0375], ["Si", 0.9761, 0.2706, 0.9988], ["Si", 0.2667, 0.9753, 0.9986], ["Si", 0.0307, 0.732, 0.9968], ["Si", 0.2283, 0.5184, 0.0046], ["Si", 0.5186, 0.2249, 0.0003], ["Si", 0.7266, 0.0191, 0.0002], ["Si", 0.4792, 0.7749, 0.0007], ["Si", 0.7716, 0.4766, 0.004], ["O", 0.9237, 0.4873, 0.904], ["O", 0.8942, 0.2399, 0.7054], ["Ca", 0.0584, 0.7548, 0.8096], ["O", 0.1501, 0.0441, 0.5753], ["O", 0.8553, 0.07, 0.4936], ["O", 0.541, 0.042, 0.4219], ["Ca", 0.1358, 0.2492, 0.5636], ["Ca", 0.9933, 0.4799, 0.6164], ["Ca", 0.2772, 0.2285, 0.7645], ["O", 0.7789, 0.9556, 0.9624], ["O", 0.4984, 0.7314, 0.6843], ["O", 0.3087, 0.9322, 0.6386], ["O", 0.4238, 0.6973, 0.5016], ["Ca", 0.0118, 0.6896, 0.5491], ["Ca", 0.68, 0.8201, 0.6991], ["O", 0.1328, 0.623, 0.9852], ["Ca", 0.3202, 0.5719, 0.5428], ["Ca", 0.7883, 0.9386, 0.7693], ["O", 0.3571, 0.8638, 0.8736], ["Ca", 0.5195, 0.0843, 0.8121], ["O", 0.6545, 0.7766, 0.7639], ["O", 0.9676, 0.4771, 0.5498], ["Ca", 0.3078, 0.6696, 0.8463], ["O", 0.3792, 0.9256, 0.7278], ["O", 0.2106, 0.022, 0.959], ["Ca", 0.2461, 0.5067, 0.4359], ["O", 0.3659, 0.4839, 0.8201], ["O", 0.7249, 0.6899, 0.8966], ["Ca", 0.4666, 0.2228, 0.5425], ["O", 0.2834, 0.296, 0.4199], ["Ca", 0.2259, 0.7656, 0.4884], ["O", 0.2448, 0.0667, 0.8053], ["O", 0.536, 0.2146, 0.8574], ["Ca", 0.9417, 0.0428, 0.9296], ["Ca", 0.4053, 0.3804, 0.873], ["O", 0.9967, 0.698, 0.6142], ["Ca", 0.7533, 0.2494, 0.8399], ["O", 0.6451, 0.907, 0.4945], ["Ca", 0.2464, 0.24, 0.9501], ["O", 0.0313, 0.2202, 0.9593], ["Ca", 0.5974, 0.6106, 0.6412], ["O", 0.9579, 0.2707, 0.8305], ["Ca", 0.7287, 0.0494, 0.5431], ["O", 0.0417, 0.5361, 0.4218], ["Ca", 0.4861, 0.1027, 0.7114], ["O", 0.2975, 0.2152, 0.699], ["Ca", 0.807, 0.7829, 0.4978], ["O", 0.0602, 0.265, 0.5013], ["O", 0.2108, 0.7695, 0.5555], ["Ca", 0.5187, 0.7471, 0.8997], ["Ca", 0.2549, 0.5293, 0.7688], ["O", 0.4162, 0.1806, 0.4836], ["O", 0.1372, 0.3716, 0.7558], ["O", 0.4706, 0.4761, 0.4273], ["O", 0.9579, 0.9588, 0.4206], ["O", 0.9261, 0.6077, 0.8014], ["Ca", 0.8469, 0.2612, 0.4876], ["O", 0.0925, 0.9957, 0.8786], ["Ca", 0.9439, 0.6892, 0.6774], ["Ca", 0.1701, 0.5319, 0.916], ["Ca", 0.4531, 0.9773, 0.4816], ["O", 0.6178, 0.2784, 0.6861], ["Ca", 0.0868, 0.3224, 0.6954], ["O", 0.3699, 0.8698, 0.9869], ["O", 0.1155, 0.6924, 0.8718], ["O", 0.8773, 0.3761, 0.4], ["Ca", 0.5088, 0.978, 0.6098], ["O", 0.6134, 0.7829, 0.6039], ["Ca", 0.1755, 0.8481, 0.9145], ["Ca", 0.7552, 0.4618, 0.555], ["Ca", 0.0219, 0.9744, 0.516], ["O", 0.7349, 0.3995, 0.779], ["Ca", 0.0243, 0.0826, 0.8232], ["Ca", 0.9954, 0.3021, 0.8924], ["Ca", 0.2148, 0.1679, 0.4693], ["Zn", 0.2817, 0.9587, 0.5478], ["O", 0.0004, 0.9256, 0.7815], ["O", 0.4651, 0.4555, 0.6304], ["Ca", 0.4583, 0.7284, 0.7476], ["O", 0.435, 0.5154, 0.7405], ["O", 0.6803, 0.0226, 0.7176], ["Ca", 0.2074, 0.9241, 0.7599], ["Zn", 0.7493, 0.4999, 0.912], ["Ca", 0.7175, 0.2182, 0.7446], ["Ca", 0.7511, 0.0015, 0.4433], ["Ca", 0.1415, 0.8552, 0.6086], ["Ca", 0.002, 0.7485, 0.428], ["Ca", 0.5006, 0.2544, 0.4341], ["O", 0.8699, 0.3729, 0.9892], ["O", 0.2199, 0.7192, 0.4235], ["O", 0.2471, 0.7341, 0.7837], ["O", 0.6028, 0.4134, 0.9043], ["Ca", 0.5613, 0.7821, 0.5422], ["O", 0.764, 0.4437, 0.6188], ["Ca", 0.7973, 0.4176, 0.6833], ["O", 0.3816, 0.8777, 0.3997], ["O", 0.627, 0.1264, 0.986], ["O", 0.2844, 0.4497, 0.9684], ["O", 0.0132, 0.777, 0.4886], ["Ca", 0.2588, 0.1342, 0.6401], ["O", 0.1285, 0.1261, 0.4006], ["O", 0.4856, 0.2174, 0.7647], ["Ca", 0.956, 0.4023, 0.785], ["O", 0.2083, 0.3399, 0.8981], ["Zn", 0.2561, 0.9863, 0.8524], ["Ca", 0.5719, 0.6265, 0.467], ["O", 0.7796, 0.7714, 0.4287], ["Zn", 0.0765, 0.4376, 0.5084], ["O", 0.8644, 0.8808, 0.6705], ["O", 0.1941, 0.551, 0.4947], ["Zn", 0.3372, 0.3614, 0.6082], ["O", 0.3113, 0.3654, 0.5532], ["O", 0.8233, 0.1727, 0.8985], ["O", 0.8789, 0.8725, 0.5517], ["O", 0.7091, 0.5409, 0.9679], ["Ca", 0.6197, 0.2781, 0.6222], ["O", 0.5438, 0.7259, 0.9624], ["Ca", 0.5254, 0.4073, 0.7865], ["Ca", 0.4919, 0.5012, 0.9512], ["O", 0.4641, 0.2728, 0.9602], ["O", 0.6863, 0.2695, 0.5359], ["Ca", 0.7586, 0.6038, 0.7625], ["O", 0.723, 0.0957, 0.8005], ["O", 0.4312, 0.1878, 0.6097], ["O", 0.4595, 0.9822, 0.5483], ["O", 0.1594, 0.3188, 0.6237], ["O", 0.3795, 0.5919, 0.9021], ["Zn", 0.3808, 0.8501, 0.678], ["Ca", 0.9057, 0.6409, 0.8669], ["Ca", 0.8072, 0.0814, 0.6713], ["O", 0.693, 0.6221, 0.5172], ["O", 0.9893, 0.7903, 0.9565], ["O", 0.7565, 0.6218, 0.6963], ["Ca", 0.7672, 0.7448, 0.9552], ["O", 0.7049, 0.0617, 0.6116], ["O", 0.6207, 0.6276, 0.3986], ["Ca", 0.6268, 0.2122, 0.9161], ["Ca", 0.4383, 0.3846, 0.6916], ["Ca", 0.8082, 0.8509, 0.6096], ["O", 0.9933, 0.4921, 0.6783], ["O", 0.2335, 0.9756, 0.4932], ["O", 0.7242, 0.2244, 0.4298]]}, "definitions": "The barrier for holes is the channel's valence edge less the insulator's, and that for electrons is the insulator's conduction edge less the channel's. By our own rule, the glass's valence edge passes over one filled level for every 20 anions, which in oxides usually puts it 0.2 to 0.7 eV under the highest, and with nitrogen can put it further. Its conduction edge passes over up to as many empty levels that are spread over fewer than ten atoms.", "run_times": ["r²SCAN and HSE06 on the channel's crystal in our DFT code (8 atoms): 26 s on 16 vCPUs (Intel Xeon).", "melt, quench and vibrations of the glass with PET-MAD, 6 runs (114 atoms): 795 to 2,146 s each on 4 vCPUs (AMD EPYC, Intel Xeon).", "r²SCAN relaxation of the glass in our DFT code, 6 runs (114 atoms): 209 to 789 s each on 16 vCPUs (AMD EPYC, Intel Xeon).", "levels of the glass in our DFT code, once with HSE06 and twice with dielectric-dependent PBE0, 6 runs (114 atoms): 327 to 732 s each on 16 vCPUs (AMD EPYC, Intel Xeon).", "melt and quench of the insulator on the channel with PET-MAD, 10 runs (230 atoms): 686 to 2,112 s each on 16 vCPUs (AMD EPYC, Intel Xeon).", "r²SCAN relaxation of the stack in our DFT code, 10 runs (230 atoms): 147 to 583 s each on 16 vCPUs (AMD EPYC, Intel Xeon)."]}